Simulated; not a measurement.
{"formula": "ZnMo2O4", "space_group": "Fd-3m", "property": "vacancy", "of": {"defect": "Zn vacancy", "charge": 0}, "method": {"name": "r²SCAN+U (U = 2.7 eV on Mo) supercell, relaxed in a fixed cell", "program": "dft", "known_error": ""}, "notes": ["It is in an antiferromagnetic supercell of 112 atoms that repeats every 12.3 Å.", "In the compound the chemical potential of Zn is at most its element's, and wherever it is lower, the vacancy costs less by as much.", "Only the neutral defect was calculated, though in a crystal with a gap a charged one may cost less.", "The remaining notes are on the crystal's structure and ground state.", "The gap in r²SCAN+U may be too narrow, but a U on Mo or W can also open a gap in a crystal that is really a metal.", "r²SCAN+U can choose the wrong magnetic order, or give one to a crystal that really has none."], "caution": "Some of these results are doubtful; see the notes after them.", "structure": {"origin_choice": 2, "cell": {"a": 8.763}, "sites": [["Zn", "8a", 0.125, 0.125, 0.125], ["Mo", "16d", 0.5, 0.5, 0.5], ["O", "32e", 0.2558, 0.2558, 0.2558]], "relaxed_in": "r²SCAN+U (U = 2.7 eV on Mo)", "starting_structure": "a calculated one from the Materials Project"}, "values": {"formation_energy_with_its_atom_put_in_its_element_eV": 3.33, "element_as": "hcp Zn (space group P6_3/mmc)", "change_of_net_moment_muB": 2.0}, "ground_state": {"method": "r²SCAN+U", "program": "dft", "energy_above_hull_meV_per_atom": 0, "magnetic_order": "antiferromagnetic"}, "notes_on_the_results": {"notes": ["Those differ slightly, which adds to the error of any difference between the runs, and can by itself fail a check.", "Relaxing moves the nearest atoms: 4 O by 0.22 Å outwards on average.", "The crystal's gap in r²SCAN+U is 2.44 eV, and the vacancy leaves 2.0 empty states in it, about 1.1 eV above the valence band, and 2.0 empty states in it, about 2.0 eV above the valence band. Its filled levels lie up to about 0.2 eV above the valence band.", "If Zn's charge in the crystal is +2, as was assumed, its vacancy leaves two holes. A U can hold them on single atoms, so relaxations were started with them on chosen atoms, and with none chosen. In the lowest, they go mainly to 2 Mo at 3.7 Å from the empty site. The moment within those atoms' spheres is 1.1 μB, against 1.7 in the crystal. Of the four starts, one ended in that state. The start on 2 Mo at 3.6 Å ended with them on 2 Mo at 3.6 Å, 0.18 eV higher. The start on 1 Mo at 3.6 Å and 1 Mo at 5.7 Å ended with them on 2 Mo at 3.6 Å, 0.04 eV higher. The start on 2 Mo at 5.6 Å ended with them on 2 Mo at 5.6 Å, 0.79 eV higher, and with a net moment of 0.0 μB in the cell against the lowest's 2.0. No start put a lone hole on a single anion. Other placements may be lower.", "A learned potential (PET-OMat) gave DFT its first guess, and found no other low minimum by pushing the atoms around this vacancy. Two further starting structures for DFT had a new bond between two of the vacancy's anions. Those gave no clearly lower form. Also relaxed: the same site from a starting structure with bonded anions, 0.10 eV higher (its largest move is O's 0.27 Å); the same site from a starting structure with bonded anions, 0.38 eV higher (its largest move is O's 0.19 Å).", "The remaining notes are on the crystal's structure and ground state.", "The crystal's relaxation began in space group R-3m with 14 atoms in the primitive cell, and ended within 0.03 Å of the higher symmetry of space group Fd-3m.", "In its magnetic order, a distortion strains the crystal by up to 0.9% and shifts atoms by up to 0.04 Å, which is averaged out in the structure that is given.", "A U works against bonds between atoms of Mo or W, and favours moments in their place. In this crystal, atoms of Mo or W have moments, and their polyhedra share edges or faces. Not all such neighbours really bond. But if these do, their moments, their couplings and the gap may be false, and a form with shorter bonds may be more stable. An oxide may also seem much more stable than it is: of 36 with such moments, the U lowered the energy above the hull in 28, and by over 100 meV per atom in 11."]}, "run_times": {"this_property": ["The learned potential PET-OMat, relaxations of a supercell with a vacancy (111 atoms, 1 defect position): 86 s on 16 vCPUs (Intel Xeon).", "r²SCAN+U relaxation in a fixed cell, 10 runs (6 k-points, spin-polarised): from 1.7 min (112 atoms, 6 steps) to 13 min (111 atoms, 8 steps) on 16 vCPUs, summing to 55 min.", "r²SCAN+U single point, 2 runs (28 atoms, spin-polarised): 22 s (24 k-points) and 54 s (64 k-points) on 4 vCPUs (AMD EPYC).", "r²SCAN+U single point (111 atoms, 16 k-points, spin-polarised): 3.7 min on 16 vCPUs (Intel Xeon).", "r²SCAN+U single point (111 atoms, 16 k-points, spin-polarised): 8 s on one H100 GPU.", "r²SCAN+U relaxation in a fixed cell, with its SCF unconverged (111 atoms, 6 k-points, spin-polarised): 45 s on one H100 GPU.", "r²SCAN+U relaxation in a fixed cell (111 atoms, 6 k-points, spin-polarised, 11 steps): 12 min on one H100 GPU.", "Together these used 16 vCPU-hours and 12 min of an H100.", "Its runs, timed or not, include those on the perfect crystal, but not any shared ones behind its element's energy."]}}